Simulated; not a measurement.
{"formula": "C8H16Ba2O14", "space_group": "P-1", "property": "phonon spectrum", "method": {"name": "harmonic phonons by finite displacements in r²SCAN+rVV10", "program": "The DFT code for the forces and phonopy 4.13 for the interpolation, with our own scripts for the force constants and sums", "known_error": "In our tests of r²SCAN on insulators without moments, the highest optical frequency at Γ, without any longitudinal shift, was typically 1.3% from the measured one (91 crystals) and the entropy at 298 K 1.2% (62), with nine in ten within about 6 and 4%, but one soft polar mode was 30% too low."}, "notes": ["The force constants are from frozen waves at 8 distinct wavevectors, on a superlattice that is at least 12 Å across.", "The LO–TO splitting is from Born charges and ε∞ found by perturbation theory with r²SCAN.", "The optical frequencies at Γ are without the shift of the longitudinal modes.", "The sums over the modes are given whether or not the crystal survives to each temperature, and leave out anharmonicity and thermal expansion.", "An instability between the calculated wavevectors could be missed, as could a weak one to a uniform strain.", "The Debye temperature is that of a Debye spectrum with the same mean frequency, and can lie far from the usual one, which rests on the sound waves.", "The dispersion's lines are in the reciprocal axes of the conventional cell, and run from Γ up to the wave that doubles the primitive cell. A point with * is interpolated, which is least sure for the lowest branches, and can make a real mode imaginary. At ζ = 0 the longitudinal modes have their shift for that direction. Only the lowest and the highest modes are listed, and … stands for the rest.", "Wavevectors q are in the reciprocal axes of the conventional cell.", "The remaining notes are on the crystal's structure and ground state.", "The gap in r²SCAN+rVV10 is typically 20 to 30% too narrow, by our tests."], "structure": {"cell": {"a": 6.256, "b": 7.873, "c": 8.888, "alpha": 104.29, "beta": 103.46, "gamma": 106.18}, "sites": [["Ba", "2i", 0.1492, 0.2654, 0.4223], ["H", "2i", 0.1867, 0.7239, 0.9758], ["H", "2i", 0.1842, 0.145, 0.8334], ["H", "2i", 0.2215, 0.3791, 0.0557], ["H", "2i", 0.2353, 0.0638, 0.9746], ["H", "2i", 0.2734, 0.8965, 0.4221], ["H", "2i", 0.3704, 0.0398, 0.6004], ["H", "2i", 0.3884, 0.0173, 0.2026], ["H", "2i", 0.4497, 0.7764, 0.7615], ["C", "2i", 0.1107, 0.5715, 0.9376], ["C", "2i", 0.1605, 0.4967, 0.081], ["C", "2i", 0.1678, 0.4879, 0.7864], ["C", "2i", 0.3185, 0.6394, 0.2459], ["O", "2i", 0.1648, 0.027, 0.856], ["O", "2i", 0.1736, 0.5782, 0.6853], ["O", "2i", 0.1979, 0.334, 0.7606], ["O", "2i", 0.2232, 0.9589, 0.51], ["O", "2i", 0.3718, 0.8117, 0.2611], ["O", "2i", 0.3857, 0.1403, 0.2016], ["O", "2i", 0.3797, 0.5809, 0.3624]], "relaxed_in": "r²SCAN+rVV10", "starting_structure": "a measured one from the Crystallography Open Database"}, "values": {"has_imaginary_modes": false, "highest_frequency_cm-1": 3600, "optical_frequencies_at_gamma_cm-1": [61, 72, 79, 86, 90, 93, 94, 100, 100, 106, 117, 118, 125, 131, 140, 146, 148, 156, 158, 181, 181, 187, 192, 195, 207, 213, 220, 231, 238, 246, 247, 254, 262, 263, 265, 268, 279, 285, 346, 393, 408, 408, 489, 502, 512, 542, 547, 572, 596, 609, 614, 632, 632, 652, 676, 676, 696, 711, 728, 733, 741, 745, 759, 781, 792, 806, 811, 845, 857, 875, 878, 907, 920, 995, 1000, 1014, 1016, 1056, 1098, 1121, 1157, 1196, 1225, 1247, 1269, 1314, 1335, 1399, 1406, 1413, 1451, 1561, 1562, 1573, 1600, 1610, 1632, 1634, 1685, 1696, 1702, 3084, 3090, 3094, 3099, 3268, 3280, 3435, 3442, 3451, 3451, 3468, 3470, 3543, 3551, 3573, 3578], "highest_longitudinal_frequency_at_gamma_cm-1": 3600, "frequencies_at_zone_boundary_cm-1": {"q = (0, 0, 1/2)": [30, 36, 62, 68, 72, 74, 82, 85, 88, 90, 103, 104, 114, 118, 125, 132, 138, 139, 147, 149, 153, 169, 170, 180, 190, 193, 198, 202, 209, 218, 226, 231, 247, 248, 253, 253, 264, 264, 266, 287, 294, 349, 396, 408, 409, 489, 503, 512, 534, 556, 575, 587, 603, 624, 629, 651, 652, 671, 680, 700, 715, 734, 738, 748, 751, 764, 773, 786, 798, 818, 841, 860, 878, 878, 904, 922, 996, 1000, 1013, 1017, 1056, 1098, 1123, 1157, 1196, 1226, 1247, 1269, 1314, 1335, 1396, 1414, 1435, 1451, 1563, 1565, 1580, 1593, 1610, 1632, 1633, 1691, 1693, 1702, 3084, 3090, 3095, 3099, 3268, 3287, 3436, 3448, 3450, 3462, 3469, 3471, 3544, 3551, 3576, 3585], "q = (1/2, 0, 0)": [38, 45, 50, 56, 70, 74, 85, 87, 95, 96, 108, 116, 118, 123, 127, 130, 135, 138, 148, 149, 158, 167, 171, 176, 188, 192, 194, 204, 205, 220, 231, 231, 241, 248, 253, 254, 262, 263, 282, 285, 298, 343, 397, 407, 410, 491, 492, 525, 552, 564, 578, 587, 606, 627, 628, 636, 651, 663, 682, 700, 716, 724, 735, 736, 755, 756, 780, 792, 803, 812, 851, 860, 878, 880, 904, 919, 996, 999, 1014, 1017, 1056, 1098, 1120, 1154, 1196, 1224, 1248, 1270, 1315, 1335, 1402, 1406, 1421, 1447, 1556, 1568, 1583, 1587, 1616, 1632, 1639, 1686, 1696, 1698, 3084, 3090, 3095, 3099, 3264, 3300, 3429, 3449, 3453, 3457, 3461, 3477, 3548, 3548, 3575, 3578], "q = (0, 1/2, 0)": [39, 52, 57, 67, 75, 79, 81, 84, 85, 92, 100, 103, 117, 118, 123, 133, 138, 138, 152, 153, 164, 166, 176, 177, 183, 191, 196, 199, 212, 221, 222, 240, 244, 251, 255, 255, 263, 264, 266, 285, 293, 343, 396, 408, 409, 492, 506, 512, 544, 553, 576, 599, 605, 615, 630, 636, 656, 674, 680, 699, 720, 720, 735, 737, 751, 754, 784, 790, 806, 808, 846, 862, 877, 881, 904, 929, 996, 1000, 1013, 1017, 1056, 1098, 1122, 1155, 1195, 1227, 1247, 1269, 1316, 1336, 1400, 1405, 1420, 1450, 1563, 1565, 1607, 1612, 1613, 1631, 1640, 1686, 1700, 1702, 3084, 3090, 3095, 3099, 3268, 3285, 3434, 3446, 3458, 3463, 3468, 3468, 3541, 3563, 3576, 3597], "q = (1/2, 0, 1/2)": [44, 51, 55, 61, 66, 70, 72, 75, 88, 89, 111, 112, 117, 117, 124, 136, 138, 139, 146, 157, 158, 169, 174, 176, 188, 191, 193, 199, 212, 214, 231, 239, 239, 255, 257, 259, 261, 265, 270, 282, 301, 343, 395, 406, 410, 491, 492, 516, 553, 572, 576, 598, 608, 620, 625, 636, 642, 662, 692, 693, 716, 730, 737, 742, 763, 770, 772, 772, 804, 812, 852, 858, 878, 880, 905, 921, 995, 999, 1014, 1017, 1056, 1098, 1120, 1154, 1196, 1224, 1248, 1270, 1315, 1333, 1404, 1410, 1417, 1447, 1558, 1566, 1577, 1595, 1614, 1633, 1639, 1688, 1695, 1697, 3084, 3090, 3095, 3099, 3264, 3294, 3431, 3450, 3454, 3456, 3464, 3468, 3547, 3551, 3575, 3577], "q = (0, 1/2, 1/2)": [46, 51, 53, 58, 75, 77, 77, 83, 90, 92, 98, 109, 111, 122, 122, 129, 130, 139, 142, 151, 169, 172, 176, 185, 189, 191, 193, 201, 208, 227, 231, 236, 240, 247, 254, 260, 263, 265, 270, 282, 287, 348, 394, 406, 408, 491, 508, 512, 533, 560, 577, 590, 601, 625, 629, 638, 652, 674, 675, 706, 726, 727, 737, 738, 757, 766, 771, 785, 796, 814, 848, 857, 876, 880, 905, 923, 995, 1001, 1014, 1016, 1056, 1098, 1122, 1156, 1195, 1227, 1247, 1269, 1315, 1334, 1402, 1411, 1415, 1450, 1560, 1569, 1609, 1610, 1616, 1631, 1638, 1691, 1693, 1703, 3084, 3090, 3095, 3099, 3268, 3281, 3436, 3447, 3455, 3461, 3462, 3471, 3543, 3564, 3580, 3584], "q = (1/2, 1/2, 0)": [47, 55, 61, 68, 72, 74, 79, 82, 83, 104, 110, 112, 114, 118, 123, 129, 132, 143, 144, 149, 162, 163, 174, 181, 184, 192, 197, 203, 214, 216, 225, 233, 241, 253, 255, 256, 263, 265, 267, 283, 302, 342, 394, 406, 411, 484, 506, 520, 552, 560, 575, 596, 601, 623, 629, 633, 650, 668, 690, 702, 709, 726, 732, 738, 746, 756, 785, 786, 811, 812, 845, 857, 876, 882, 908, 922, 995, 999, 1014, 1016, 1057, 1098, 1121, 1152, 1196, 1225, 1248, 1270, 1315, 1335, 1402, 1406, 1413, 1449, 1571, 1571, 1581, 1596, 1622, 1631, 1635, 1687, 1697, 1698, 3084, 3090, 3095, 3099, 3264, 3291, 3430, 3446, 3450, 3453, 3471, 3478, 3545, 3550, 3577, 3577], "q = (1/2, 1/2, 1/2)": [50, 53, 56, 71, 72, 74, 82, 90, 93, 93, 95, 114, 118, 125, 125, 134, 135, 143, 150, 150, 164, 170, 170, 178, 185, 186, 194, 213, 213, 218, 218, 226, 228, 247, 252, 261, 262, 272, 273, 287, 298, 342, 395, 406, 410, 484, 504, 517, 551, 567, 576, 596, 616, 617, 629, 634, 635, 656, 687, 709, 718, 734, 734, 743, 750, 761, 772, 777, 806, 816, 843, 861, 879, 881, 908, 924, 996, 999, 1013, 1017, 1057, 1098, 1121, 1152, 1196, 1225, 1248, 1270, 1315, 1334, 1398, 1413, 1418, 1447, 1567, 1574, 1586, 1587, 1621, 1631, 1638, 1688, 1695, 1698, 3084, 3090, 3095, 3099, 3263, 3293, 3429, 3449, 3452, 3452, 3473, 3475, 3546, 3548, 3573, 3582]}, "dispersion_cm-1": {"(ζ, 0, 0)": {"ζ = 0": [0, 0, 0, 62, 72, 80, 86, 90, 93, 95, 100, 105, 115, 117, 119, 125, 132, "…", 3479, 3543, 3552, 3573, 3581], "ζ = 1/4*": [23, 34, 52, 59, 67, 78, 83, 83, 90, 99, 105, 111, 113, 120, 127, "…", 3478, 3545, 3551, 3574, 3580], "ζ = 1/2": [38, 45, 49, 56, 69, 74, 85, 87, 95, 96, 108, 116, 118, 123, 127, "…", 3477, 3548, 3548, 3575, 3579]}, "(0, ζ, 0)": {"ζ = 0": [0, 0, 0, 62, 72, 80, 86, 90, 93, 95, 100, 100, 111, 117, 120, 125, 131, "…", 3473, 3543, 3563, 3573, 3600], "ζ = 1/4*": [22, 32, 51, 65, 71, 78, 81, 87, 91, 94, 99, 103, 115, 119, 123, "…", 3471, 3542, 3563, 3574, 3598], "ζ = 1/2": [39, 52, 57, 67, 75, 79, 81, 84, 85, 92, 100, 103, 117, 118, 123, "…", 3468, 3541, 3563, 3576, 3597]}, "(0, 0, ζ)": {"ζ = 0": [0, 0, 0, 62, 72, 80, 86, 90, 93, 95, 99, 100, 106, 117, 118, 125, 134, "…", 3471, 3543, 3552, 3573, 3587], "ζ = 1/4*": [20, 24, 56, 63, 71, 75, 83, 86, 88, 91, 98, 100, 113, 119, 125, "…", 3471, 3544, 3552, 3574, 3586], "ζ = 1/2": [30, 36, 62, 68, 72, 74, 82, 85, 88, 90, 103, 104, 114, 118, 125, "…", 3471, 3544, 3551, 3576, 3585]}}, "density_of_states": {"bin_width_cm-1": 200, "percent_of_modes": [23, 13, 7, 13, 8, 6, 5, 6, 5, 0, 0, 0, 0, 0, 0, 3, 2, 8]}, "mean_frequency_cm-1": 1017, "mean_frequency_by_element_cm-1": {"Ba": 98, "H": 1693, "C": 924, "O": 429}, "debye_temperature_of_the_mean_frequency_K": 1951, "widest_gap_cm-1": 1381, "branch_groups": [{"branches": 41, "range_cm-1": [0, 302], "kinetic_energy_percent": {"O": 71, "Ba": 15}}, {"branches": 1, "range_cm-1": [341, 349], "kinetic_energy_percent": {"O": 74, "C": 20}}, {"branches": 1, "range_cm-1": [393, 398], "kinetic_energy_percent": {"O": 66, "C": 29}}, {"branches": 2, "range_cm-1": [405, 412], "kinetic_energy_percent": {"O": 74, "C": 23}}, {"branches": 3, "range_cm-1": [484, 525], "kinetic_energy_percent": {"H": 65, "C": 20, "O": 15}}, {"branches": 3, "range_cm-1": [533, 578], "kinetic_energy_percent": {"H": 68, "O": 18, "C": 15}}, {"branches": 19, "range_cm-1": [587, 818], "kinetic_energy_percent": {"H": 63, "C": 22, "O": 15}}, {"branches": 2, "range_cm-1": [841, 862], "kinetic_energy_percent": {"C": 40, "H": 33, "O": 26}}, {"branches": 2, "range_cm-1": [875, 883], "kinetic_energy_percent": {"C": 56, "H": 22, "O": 22}}, {"branches": 1, "range_cm-1": [904, 908], "kinetic_energy_percent": {"H": 61, "C": 25, "O": 15}}, {"branches": 1, "range_cm-1": [919, 929], "kinetic_energy_percent": {"H": 72, "C": 17, "O": 11}}, {"branches": 2, "range_cm-1": [995, 1001], "kinetic_energy_percent": {"C": 55, "O": 30, "H": 15}}, {"branches": 2, "range_cm-1": [1013, 1017], "kinetic_energy_percent": {"C": 69, "O": 18, "H": 13}}, {"branches": 1, "range_cm-1": [1056, 1057], "kinetic_energy_percent": {"C": 53, "H": 41}}, {"branches": 1, "range_cm-1": [1098, 1099], "kinetic_energy_percent": {"C": 60, "H": 34}}, {"branches": 1, "range_cm-1": [1120, 1123], "kinetic_energy_percent": {"H": 65, "C": 33}}, {"branches": 1, "range_cm-1": [1152, 1157], "kinetic_energy_percent": {"H": 74, "C": 22}}, {"branches": 1, "range_cm-1": [1195, 1196], "kinetic_energy_percent": {"H": 72, "C": 25}}, {"branches": 1, "range_cm-1": [1224, 1227], "kinetic_energy_percent": {"H": 82, "C": 15}}, {"branches": 1, "range_cm-1": [1247, 1248], "kinetic_energy_percent": {"H": 70, "C": 29}}, {"branches": 1, "range_cm-1": [1269, 1270], "kinetic_energy_percent": {"H": 67, "C": 26}}, {"branches": 1, "range_cm-1": [1314, 1316], "kinetic_energy_percent": {"H": 43, "C": 41, "O": 16}}, {"branches": 1, "range_cm-1": [1333, 1336], "kinetic_energy_percent": {"H": 51, "C": 40}}, {"branches": 3, "range_cm-1": [1396, 1436], "kinetic_energy_percent": {"C": 65, "O": 30}}, {"branches": 1, "range_cm-1": [1446, 1451], "kinetic_energy_percent": {"C": 67, "O": 30}}, {"branches": 7, "range_cm-1": [1556, 1641], "kinetic_energy_percent": {"H": 42, "C": 40, "O": 19}}, {"branches": 3, "range_cm-1": [1685, 1703], "kinetic_energy_percent": {"H": 93}}, {"branches": 4, "range_cm-1": [3084, 3099], "kinetic_energy_percent": {"H": 92}}, {"branches": 1, "range_cm-1": [3263, 3268], "kinetic_energy_percent": {"H": 93}}, {"branches": 1, "range_cm-1": [3280, 3301], "kinetic_energy_percent": {"H": 95}}, {"branches": 1, "range_cm-1": [3429, 3436], "kinetic_energy_percent": {"H": 95}}, {"branches": 5, "range_cm-1": [3442, 3482], "kinetic_energy_percent": {"H": 95}}, {"branches": 4, "range_cm-1": [3541, 3600], "kinetic_energy_percent": {"H": 93}}], "zero_point_energy_meV_per_atom": 189.2, "vibrational_free_energy_meV_per_atom": {"50 K": 189, "100 K": 187, "200 K": 180, "298 K": 169, "600 K": 110, "1000 K": -9}, "vibrational_entropy_J_per_K_mol_atoms": {"50 K": 1.4, "100 K": 4.2, "200 K": 9.3, "298 K": 13.5, "600 K": 23.6, "1000 K": 33.0}, "isochoric_heat_capacity_J_per_K_mol_atoms": {"50 K": 2.6, "100 K": 5.6, "200 K": 9.2, "298 K": 11.8, "600 K": 16.9, "1000 K": 20.1}, "isochoric_specific_heat_at_298_K_J_per_g_K": 0.774, "mean_on_site_force_constant_N_per_m": {"Ba": 107, "H": 254, "C": 800, "O": 462}, "rms_displacement_along_one_axis_at_298_K_Å": {"Ba": 0.117, "H": 0.191, "C": 0.118, "O": 0.156}, "rms_displacement_along_one_axis_at_0_K_Å": {"Ba": 0.041, "H": 0.138, "C": 0.058, "O": 0.075}, "rms_displacement_by_axis_at_298_K_Å": {"Ba": {"a": 0.131, "b": 0.112, "c": 0.107}, "H": {"a": 0.216, "b": 0.18, "c": 0.182}, "C": {"a": 0.131, "b": 0.126, "c": 0.099}, "O": {"a": 0.187, "b": 0.146, "c": 0.136}}}, "ground_state": {"method": "r²SCAN+rVV10", "program": "dft", "energy_above_hull_meV_per_atom": 88, "magnetic_order": "none"}, "notes_on_the_results": {"notes": ["The zone's boundary is listed only where a wave doubles the cell. The softest mode there has 52% of its kinetic energy on Ba and 40% on O. O moves furthest."]}, "run_times": {"this_property": ["r²SCAN+rVV10 single point, 541 runs: from 5 s (40 atoms, 32 k-points) to 39 s (80 atoms, 16 k-points) on 16 vCPUs, summing to 2.7 h.", "r²SCAN DFPT permittivity and Born charges with their ground state (40 atoms, 36 k-points, further k-points of its own for the field's response): 32 s on 16 vCPUs (Intel Xeon).", "phonopy, phonon spectrum and thermal properties from given force constants (40 atoms): 31 s on 4 vCPUs (AMD EPYC).", "phonopy, phonon density of states from given force constants (40 atoms): 11 s on 4 vCPUs (AMD EPYC).", "phonopy, phonon dispersion from given force constants (40 atoms): 3 s on 4 vCPUs (AMD EPYC).", "Together these used 43 vCPU-hours."]}}